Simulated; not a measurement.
{"formula": "CdS", "space_group": "P6_3mc", "property": "self-trapping of a carrier as a small polaron", "of": {"carrier": "electron"}, "method": {"name": "r²SCAN+rVV10 supercell at one k-point, searched from several distortions in PBEsol, with the carrier's self-interaction avoided by taking its energy from an orbital of the distorted, neutral cell and its forces from a run with a twentieth of it", "program": "VASP 6.6.1, with our DFT code for the permittivities", "known_error": "In 34 cases in oxides and halides, of which only three were free holes, it agreed with measurement on whether a carrier traps itself."}, "notes": ["A starting distortion around a single atom was calculated for Cd, and for no other element.", "Only a few of the crystal's bonds and sites were distorted, so a trap elsewhere isn't ruled out.", "The remaining notes are on the crystal's structure and ground state.", "A crystal with this formula and space group has been made, but this one began from another, predicted structure, and needn't have the same arrangement of atoms.", "The gap in r²SCAN+rVV10 is typically 20 to 30% too narrow, by our tests."], "structure": {"cell": {"a": 4.139, "c": 20.245}, "sites": [["Cd", "2a", 0, 0, 0], ["Cd", "2b", "1/3", "2/3", 0.1665], ["Cd", "2b", "1/3", "2/3", 0.8332], ["S", "2a", 0, 0, 0.1252], ["S", "2b", "1/3", "2/3", 0.2917], ["S", "2b", "1/3", "2/3", 0.9584]], "relaxed_in": "r²SCAN+rVV10", "starting_structure": "a calculated one from the Alexandria database"}, "values": {"trapping_energy_eV": 0.0}, "ground_state": {"method": "r²SCAN+rVV10", "program": "our DFT code", "energy_above_hull_meV_per_atom": 0, "magnetic_order": "none"}, "notes_on_the_results": {"notes": ["The supercell has 84 atoms, and its images lie 11.0 Å apart. In that cell, at one mean-value k-point, away from Γ, VASP relaxed four starting distortions with PBEsol, in which none bound the electron, and then the likeliest of them with r²SCAN+rVV10. In r²SCAN+rVV10, at that k-point, the undistorted cell's lowest empty orbital is 56% on S and 44% on Cd, counting only what lies within spheres about the atoms, which would miss much of it if it is s-like.", "No self-trapped electron was found. From the likeliest starting structure it spread too far to count as localised in both functionals, even when the forces that it exerts on the atoms were artificially increased. So the trapping energy is given as 0. A large polaron, wider than the cell, isn't ruled out."]}, "run_times": {"this_property": ["Our DFT code, r²SCAN single point, 2 runs (12 atoms): 14 s (72 k-points) and 17 s (162 k-points) on 4 vCPUs (Intel Xeon).", "Our DFT code, r²SCAN single point with band energies, 2 runs (12 atoms, 72 k-points): 14 s (bands at 3 k-points) and 25 s (bands at 32 k-points) on 4 vCPUs (Intel Xeon).", "Our DFT code, r²SCAN DFPT Γ-point phonons, permittivity and Born charges with their ground state (12 atoms, 98 k-points, 200-point k-mesh for the density and further k-points of its own for the field's response): 59 s on 16 vCPUs (AMD EPYC).", "pydefect, finite-size charge corrections: 3 s on 4 vCPUs (AMD EPYC)."]}}